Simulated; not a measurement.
{"property": "XPS core-level shifts at a defect", "host": "bulk 2H-WSe₂", "formula": "WSe2", "space_group": "P6_3/mmc", "defect": "Cl on a site of Se next to an interstitial H", "symbol": "Cl_Se–H_i(0)", "charge": 0, "series": ["Core-level shifts of Cl in bulk 2H-WSe₂", "Core-level shifts of the host's atoms around a guest on a site of Se next to an interstitial H in bulk 2H-WSe₂"], "method": "Every value is calculated by DFT, and not measured, in the plane-wave PAW program VASP 6.6.1. The cell has 120 sites, on the measured lattice (Schutte et al., Journal of Solid State Chemistry, 1987, doi:10.1016/0022-4596(87)90057-0), with one mean-value k-point, a cutoff of 320 eV and the PAW files Cl_GW, H, Se_GW and W_sv. The start is the lowest state of this charge in an earlier search of many sites, shapes and spins, in r²SCAN and HSE06. Its relaxation is in the meta-GGA r²SCAN, as a closed shell. That state's bonds, charges and core levels are used to choose at most three atoms, within 5.5 Å of the defect. On that structure, r²SCAN, the screened hybrid HSE06 and the GGA PBEsol give each one's binding energy as the difference of two total energies (ΔSCF), without and with a whole core hole. Its electron leaves the cell, the valence electrons relax, and the atoms and the other core electrons are held. The hole has no spin, and there is no spin–orbit coupling. Such an energy holds a constant of the PAW file, so only its shift is given, from a reference in the same supercell. Our own code aligns each cell with the perfect one by its far atoms' core levels, and takes out the potential of a charged defect's images, as Kumagai and Oba's point charges (Phys. Rev. B 89, 195205) in the crystal's calculated static permittivity. Bader charges are from critic2, with the smooth valence density summed in the whole density's basins, so they can differ from all-electron ones. The warm-ups start from neutral atoms' density, which in a charged cell draws a harmless warning from VASP's mixer (BRMIX).", "definitions": "A positive shift is to a higher binding energy. It's that between two peaks of one sample, with one Fermi level, in the limit of few defects. A defect that moves the Fermi level also moves all the peaks together, which isn't counted. A charged defect's own potential is counted, with no screening by free carriers or by a nearby defect of the other sign. The initial-state part is from the Kohn–Sham core level in the ground state, and the screening part is the rest, which is negative where the electrons screen the hole better than at the reference. The final state is the one that an SCF with a closed shell reached, and there are no satellites, widths or intensities. Few atoms lie beside a dilute defect, so a shift doesn't show that its peak could be seen. A small v is a vacancy.", "lab_check": "This method missed its lab check, whose mark was a mean miss of 25%. On 36 shifts of a host's atom with one or two known bonds changed, r²SCAN's mean miss was 0.63 eV, or 56% of the measured shifts' mean size (59% in HSE06 and 52% in PBEsol). Of the 34 that were measured at 0.3 eV or more, it gave 33 the right sign and 1 almost no shift, but it gave the smaller shift of Si–H in silicon the wrong sign. All are lines of O, C, Si, Ge or As, so no metal's line was checked, and none was measured at a lone defect in a bulk crystal. They are of the same bond at a surface, at an interface or in a film, where its strain, screening and charge differ. Our shift was too large in 13 of the 14 where our defect was charged (mostly O–H), and too small in 15 of the 22 where it was neutral. On 6 shifts between two forms of a guest, mostly in heavily doped or implanted samples, r²SCAN's mean miss was 2.55 eV (89%), with every sign right. Most of that miss is from two shifts in SiO₂ between forms of opposite charge, which it made about 2.5 times too large.", "known_error": "In our tests in r²SCAN, a cell about twice as large moved 35 shifts at 16 charged defects by a mean 0.02 eV (1.5% of their mean size) and at most 0.08, and 12 shifts at 6 neutral ones by a mean 0.04 eV (6%) and at most 0.15, at a deep defect in silicon. A cutoff of 600 eV with harder PAW files for the light elements moved 20 shifts by a mean 0.01 eV (0.7%). Like atoms' core levels in the perfect cells differ by up to 0.04 eV, and mostly by under 0.01, so a shift of under 0.1 eV means little. Searching 61 defects again, with three times the random moves, found a lower state at 7 of their 183 stable charges (4%).", "notes": ["H has no core level."], "lines": [{"line": "Cl 2p", "atom": "Cl2", "which": "the defect's own Cl", "neighbours_in_r²SCAN": "2 W at 2.54 Å and 2 Se at 2.93 Å", "Bader_charge_in_r²SCAN_e": -0.55, "against": "the line of Cl_Se(+1) in the same crystal", "shift_eV": {"r²SCAN": -2.06, "HSE06": -2.11, "PBEsol": -1.95}, "agreement_between_methods": "The three methods agree on the sign. They span 0.16 eV, or 8% of their mean size.", "parts_in_r²SCAN_eV": {"initial_state": -2.02, "screening": -0.04}, "alignment_and_images_included_in_r²SCAN_eV": -0.25, "reference_sites_in_r²SCAN": [{"neighbours": "3 W at 2.47 Å", "Bader_charge_e": -0.56}]}, {"line": "W 4f", "atom": "W3", "which": "the W whose bonds the defect changes most, or one of several such, which is on or near a site of its own, 1.6 Å from the nearest part of the defect", "neighbours_in_r²SCAN": "1 H at 1.62 Å and 5 Se at 2.49 to 2.52 Å", "Bader_charge_in_r²SCAN_e": 1.08, "against": "the line of W in the perfect crystal", "shift_eV": {"r²SCAN": -0.56, "HSE06": -0.57, "PBEsol": -0.56}, "agreement_between_methods": "The three methods agree on the sign. They span 0.01 eV, or 2% of their mean size.", "parts_in_r²SCAN_eV": {"initial_state": -0.64, "screening": 0.08}, "alignment_and_images_included_in_r²SCAN_eV": 0.0, "reference_sites_in_r²SCAN": [{"neighbours": "6 Se at 2.52 Å", "Bader_charge_e": 1.08}]}, {"line": "Se 3d", "atom": "Se18", "which": "of the Se at and around the defect, the one with the largest initial-state shift, which is on or near a site of its own, 3.8 Å from the nearest part of the defect", "neighbours_in_r²SCAN": "3 W at 2.50 to 2.54 Å", "Bader_charge_in_r²SCAN_e": -0.56, "against": "the line of Se in the perfect crystal", "shift_eV": {"r²SCAN": -0.12, "HSE06": -0.12, "PBEsol": -0.11}, "agreement_between_methods": "The three methods agree on the sign. They span 0.01 eV, or 9% of their mean size.", "parts_in_r²SCAN_eV": {"initial_state": -0.11, "screening": -0.01}, "alignment_and_images_included_in_r²SCAN_eV": 0.0, "reference_sites_in_r²SCAN": [{"neighbours": "3 W at 2.52 Å", "Bader_charge_e": -0.54}]}], "structure_in_r²SCAN": {"shape": "One H lies between the sites, with 1 W at 1.62 Å and 1 Cl at 1.91 Å. One Cl lies 0.67 Å from a 3-fold site of Se, with 1 H at 1.91 Å, 2 W at 2.54 Å and 2 Se at 2.93 Å. Those two atoms are 1.91 Å apart.", "largest_force_eV_per_Å": 0.03, "triplet_above_the_closed_shell_at_this_structure_and_k_point_eV": 1.32, "nearest_and_most_shifted_atoms": {"columns": "atom, x, y and z (Å from the defect's middle), Bader charge (e), and initial-state shift (eV; Cl 2p, Se 3d and W 4f) from its own site in the perfect crystal, or for one of the defect's own atoms from its reference", "rows": ["H1 0.734 0.426 0.443 -0.20 –", "Cl2 -0.734 -0.426 -0.443 -0.55 -2.02", "W3 1.626 0.938 1.697 +1.08 -0.64", "Se4 1.459 2.718 -0.069 -0.52 -0.03", "Se5 3.084 -0.097 -0.068 -0.52 -0.03", "W6 -0.283 -2.048 1.461 +1.15 +0.25", "W7 -1.914 0.778 1.460 +1.14 +0.25", "Se8 -0.201 -0.116 3.075 -0.58 -0.07", "Se9 -1.948 -3.069 -0.129 -0.50 +0.05", "Se10 -3.630 -0.153 -0.130 -0.50 +0.05", "Se11 -0.228 -2.038 -3.267 -0.53 -0.01", "Se12 -1.877 0.819 -3.268 -0.53 -0.01", "Se13 1.415 -2.954 -0.142 -0.55 +0.02", "Se14 -1.849 2.702 -0.143 -0.55 +0.02", "W15 -0.214 3.640 1.557 +1.07 -0.01", "W16 3.045 -2.007 1.558 +1.07 -0.01", "Se17 1.411 2.813 3.329 -0.56 -0.11", "Se18 3.142 -0.187 3.329 -0.56 -0.11", "W19 4.728 0.799 1.616 +1.07 -0.09", "Se20 -1.855 -2.966 3.199 -0.52 +0.10", "Se21 -3.496 -0.122 3.197 -0.52 +0.10"]}, "references": {"Cl_Se(+1)": "One Cl lies on a 3-fold site of Se, with 3 W at 2.47 Å."}, "primitive_cell_Å": ["3.2820 0.0000 0.0000", "-1.6410 2.8423 0.0000", "0.0000 0.0000 12.9600"], "supercell_matrix": [[0, -4, 0], [1, 0, 1], [-5, -3, 0]], "nearest_image_Å": 13.1}, "run_times": ["r²SCAN relaxation in VASP, with core levels and a triplet's single point, 2 runs (120 to 121 atoms): 706 to 1,061 s each on 16 vCPUs (AMD EPYC, Intel Xeon).", "r²SCAN relaxation of the perfect cell in VASP, with core levels (120 atoms): 341 s on 16 vCPUs (AMD EPYC).", "r²SCAN single point in VASP, and its Bader charges in critic2, 3 runs (120 to 121 atoms): 165 to 190 s each on 16 vCPUs (AMD EPYC, Intel Xeon).", "r²SCAN single points without a core hole and with each, in VASP, from a semilocal warm-up, 4 runs (120 to 121 atoms): 311 to 828 s each on 16 vCPUs (AMD EPYC).", "HSE06 single point without a core hole, in VASP, from a semilocal warm-up, 3 runs (120 to 121 atoms): 835 to 1,001 s each on 16 vCPUs (AMD EPYC).", "HSE06 single point with a core hole, in VASP, from a semilocal warm-up, 6 runs (120 to 121 atoms): 1,020 to 1,100 s each on 16 vCPUs (AMD EPYC, Intel Xeon).", "PBEsol single points without a core hole and with each, in VASP, from a semilocal warm-up, 4 runs (120 to 121 atoms): 219 to 283 s each on 16 vCPUs (AMD EPYC, Intel Xeon).", "PBEsol single point without a core hole, in VASP, from a semilocal warm-up (120 atoms): 109 s on 16 vCPUs (AMD EPYC)."]}